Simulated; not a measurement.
{"formula": "C14H16N2O6Zn", "space_group": "P-1", "property": "band gap under pressure", "method": {"name": "r²SCAN+rVV10, from cells of slightly less and more volume with the shape and atoms relaxed, at 0 K", "program": "dft", "known_error": "In our tests of r²SCAN on nine mostly stiff crystals without moments, the gap's dE/d ln V was on average 1.0 eV from the measured one and its dE/dP 7 meV per GPa, though a soft crystal's error per GPa can be many times that."}, "notes": ["Its molecules, chains or layers are only weakly bound to one another, so the modulus, and any slope per GPa, is rough.", "The remaining notes are on the crystal's structure and ground state.", "In a crystal of molecules, the gap in r²SCAN+rVV10 was typically 35 to 45% narrower than by G₀W₀ in our tests."], "caution": "Some of these results are doubtful; see the notes after them.", "structure": {"cell": {"a": 5.032, "b": 6.417, "c": 12.581, "alpha": 107.16, "beta": 93.74, "gamma": 110.59}, "sites": [["N", "2i", 0.0734, 0.9623, 0.8345], ["H", "2i", 0.0167, 0.7572, 0.3416], ["H", "2i", 0.2199, 0.9901, 0.5421], ["H", "2i", 0.2014, 0.488, 0.548], ["H", "2i", 0.2526, 0.713, 0.8115], ["H", "2i", 0.3731, 0.4426, 0.1018], ["H", "2i", 0.4448, 0.6956, 0.9736], ["H", "2i", 0.5065, 0.2695, 0.4593], ["H", "2i", 0.5135, 0.624, 0.655], ["Zn", "1a", 0, 0, 0], ["C", "2i", -0.0045, 0.1056, 0.7925], ["C", "2i", 0.046, 0.1208, 0.6874], ["C", "2i", 0.1588, 0.7567, 0.1368], ["C", "2i", 0.1738, 0.9795, 0.624], ["C", "2i", 0.1918, 0.8238, 0.7729], ["C", "2i", 0.2444, 0.8231, 0.6653], ["C", "2i", 0.3714, 0.6588, 0.5991], ["O", "2i", 0.1841, 0.777, 0.0401], ["O", "2i", 0.2552, 0.6398, 0.1794], ["O", "2i", 0.3985, 0.2916, 0.0698]], "relaxed_in": "r²SCAN+rVV10", "starting_structure": "a measured one from the Crystallography Open Database"}, "values": {"gap_slope_with_pressure_meV_per_GPa": -25.3, "gap_slope_with_log_volume_eV": 0.32, "least_direct_gap_slope_with_log_volume_eV": 0.12, "hydrostatic_bulk_modulus_GPa": 12.6}, "ground_state": {"method": "r²SCAN+rVV10", "program": "dft", "energy_above_hull_meV_per_atom": 138, "band_gap_eV": 3.0, "magnetic_order": "none"}, "notes_on_the_results": {"notes": ["With 2% less and more volume (steps of 0.02 in ln V), and the shape and atoms relaxed, the pressure changes by +0.28 and −0.23 GPa, which is a bulk modulus of 12.6 GPa. Each 1% of volume changes a by 0.33%, b by 0.15% and c by 0.30%, and the angles too.", "The r²SCAN+rVV10 gap changes by −8 meV when squeezed and by +5 meV when stretched, so dE/d ln V is 0.32 eV and dE/dP is −25.3 meV per GPa.", "The least direct gap changes by −3 meV when squeezed and by +2 meV when stretched, so its dE/d ln V is 0.12 eV and its dE/dP is −9.9 meV per GPa.", "A slope of under 1 eV in the volume is within the method's error, so even its sign is unsure."]}, "run_times": {"this_property": ["r²SCAN+rVV10 relaxation in a fixed cell, 11 runs (39 atoms, 140 k-points): from 14 s (1 step) to 2.1 min (8 steps) on 16 vCPUs, summing to 10 min.", "r²SCAN+rVV10 single point with band energies, 3 runs (39 atoms, 30 k-points, bands at 57 k-points): 8 to 13 s each on 16 vCPUs, summing to 32 s.", "Together these used 2.9 vCPU-hours."]}}